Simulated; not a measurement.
{"material": "amorphous Ti₆₀Zr₄₀", "nominal_atomic_percent": {"Ti": 60.0, "Zr": 40.0}, "how_its_cells_were_made": "The learned potential PET-MAD-S 1.6 cooled 6 melts of about 100 atoms (starting temperature 1600 to 1800 K) at 14 to 130 K/ps, with its pressure corrected to DFT's, to 45% of their starting temperature, and then to 300 K in a few ps. VASP, in r²SCAN at one k-point, without spin, then relaxed each glass's atoms and volume at 0 K. So fast a quench leaves more disorder than a real glass has, and the composition may really crystallise or unmix.", "cell": "Number 1 of 4. One cell's values scatter about the glass's.", "atoms_in_the_cell": {"Ti": 60, "Zr": 40}, "structure": {"method": "A learned potential's quench, relaxed in r²SCAN by VASP.", "cubic_cell_side_angstrom": 12.54, "positions_angstrom": {"Ti": [[8.81, 2.61, 10.97], [4.2, 1.31, 4.31], [8.4, 1.91, 1.35], [2.79, 9.99, 1.22], [9.75, 0.57, 9.34], [6.66, 10.58, 7.16], [10.41, 0.18, 2.51], [4.79, 11.55, 11.67], [11.6, 2.1, 10.85], [4.42, 4.33, 10.13], [4.0, 6.29, 5.49], [7.98, 11.71, 1.75], [7.26, 4.96, 10.34], [8.09, 1.04, 3.94], [6.09, 11.68, 4.66], [2.41, 2.43, 9.81], [7.34, 2.74, 8.4], [1.12, 6.08, 5.32], [5.81, 1.32, 2.11], [12.37, 0.72, 1.13], [7.26, 10.35, 11.66], [10.72, 2.42, 3.8], [12.46, 3.47, 5.62], [3.6, 3.13, 1.93], [8.54, 4.09, 3.32], [7.95, 7.55, 10.85], [1.28, 2.54, 12.44], [7.33, 7.72, 8.21], [10.26, 3.17, 8.69], [1.16, 0.97, 4.15], [2.78, 9.64, 10.94], [3.07, 4.6, 12.26], [2.46, 7.49, 0.24], [0.39, 2.89, 8.25], [7.43, 9.59, 3.67], [6.87, 12.42, 9.33], [2.29, 8.62, 5.24], [3.89, 1.76, 12.12], [5.24, 1.8, 10.02], [0.09, 0.22, 8.68], [9.54, 3.42, 6.04], [6.41, 6.84, 3.13], [0.78, 7.67, 7.65], [2.82, 6.88, 10.17], [6.98, 0.69, 12.0], [5.39, 6.9, 10.69], [4.44, 2.96, 7.72], [10.22, 6.2, 6.06], [5.56, 0.61, 6.94], [5.25, 6.07, 0.74], [5.35, 11.09, 1.85], [9.2, 7.28, 3.5], [5.48, 9.65, 9.6], [0.15, 11.09, 3.36], [8.68, 5.23, 8.07], [3.96, 10.85, 6.44], [1.06, 11.04, 6.02], [1.41, 10.19, 8.61], [11.94, 5.31, 7.72], [4.95, 8.86, 12.53]], "Zr": [[11.31, 5.31, 3.56], [8.21, 5.6, 0.67], [3.05, 11.22, 3.91], [0.13, 10.22, 0.49], [5.66, 8.43, 5.7], [11.11, 10.54, 7.45], [2.64, 0.38, 1.65], [0.64, 4.89, 10.37], [10.76, 3.47, 0.94], [3.04, 6.02, 2.79], [0.9, 3.37, 2.88], [3.72, 12.0, 9.03], [0.76, 8.21, 2.69], [9.93, 9.07, 11.78], [10.96, 7.03, 0.85], [8.49, 0.32, 6.82], [11.52, 0.79, 6.08], [10.32, 9.78, 2.22], [0.65, 5.34, 0.83], [10.41, 7.72, 8.73], [3.62, 8.28, 7.84], [4.51, 8.72, 2.97], [8.68, 10.19, 9.24], [9.89, 11.15, 4.71], [3.04, 3.66, 5.13], [6.13, 3.43, 0.05], [2.41, 5.04, 7.82], [7.61, 8.57, 1.26], [2.27, 1.05, 6.87], [5.65, 4.13, 3.18], [0.25, 7.98, 10.72], [10.23, 5.35, 10.85], [6.57, 2.86, 5.58], [7.45, 5.78, 5.51], [1.6, 12.43, 11.26], [11.73, 10.94, 10.39], [9.76, 12.35, 12.17], [8.76, 8.71, 6.16], [5.51, 5.65, 7.98], [11.73, 8.43, 5.21]]}}, "density": {"method": "The volume that VASP's r²SCAN gave after the learned potential's quench.", "known_error": "Against 31 measured amorphous metals it was 3% high on average, and its root-mean-square error in a change was 9%.", "g_per_cm3": 5.49}, "resistivity": {"method": "Calculated by the Kubo–Greenwood formula, in r²SCAN without spin, by our plane-wave PAW DFT code, at 500 eV on a shifted 3×3×3 mesh. The formula's delta function is broadened to a half-width of 0.1 eV at 1/e of its height. The conductivity is averaged over the axes. The structure is VASP's relaxed one, with no thermal motion, so the temperature enters only by the Fermi function. Spin–orbit coupling, localisation beyond the cell, and a real sample's impurities, voids and surfaces are left out.", "known_error": "It narrowly missed our bar on 93 measured amorphous metals with under 40% of Mn, Fe and Co. It was about 10% low on average, and the root-mean-square error of the logarithm was 26% (32% among films), against 53% for one constant. By a split made afterwards, the 71 that are based on transition metals give 21% against 28%, with 83% of clearly different pairs in the right order, where our bar is 85%. All ten that measure over 300 µΩ cm came out at 0.4 to 0.7 of that. Only one of the 93 held nitrogen, and none was a boride or phosphide of an early transition metal.", "cautions": ["Some of these results are doubtful; see the notes after them."], "at_300_k_microohm_cm": 175.0, "at_other_broadenings_microohm_cm": {"0.05 eV": 181.0, "0.2 eV": 171.0, "0.4 eV": 160.0}, "notes_on_the_results": {"cautions": ["In this cell, Bragg reflections are stronger than in most of our glasses, and such partial order can lower the resistivity.", "In this cell, the program found no broadening at which the conductivity is level at 300 K.", "Among the checked alloys that were calculated at 100 to 200 µΩ cm, one constant did as well as this method (22%), so a small difference from another such alloy may not be real."]}}, "density_of_states": {"method": "Our sums over the same levels, in r²SCAN without spin, by our plane-wave PAW DFT code, each broadened by exp(−x²/s²) with s = 0.15 eV, and counting both spins.", "known_error": "It wasn't checked against measurements. A measured Sommerfeld coefficient is larger than the bare one, by the electrons' coupling to vibrations and spins.", "at_the_fermi_level_per_ev_and_atom": 1.2}, "run_times": ["r²SCAN ground state and Kubo–Greenwood sums in our DFT code (100 atoms): 391 s on 16 vCPUs (AMD EPYC)."]}